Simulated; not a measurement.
{"formula": "MgB7", "space_group": "Imma", "property": "point defect", "of": {"defect": "B vacancy", "site": ["B", "8h", 0, 0.0825, 0.1761]}, "method": {"name": "DD-RSH-CAM supercell at one k-point, with the atoms held where r²SCAN left them after a search in PBEsol, and corrected for its size", "program": "VASP 6.6.1, with our DFT code for the band gap and the permittivities, and pydefect 0.10.1 for the correction", "known_error": "This sort of defect wasn't checked systematically, but donors' levels deeper than 0.1 eV were 0.4 eV from measured ones on average, and anion vacancies' 0.2 eV."}, "notes": ["The remaining notes are on the crystal's structure and ground state.", "The gap in r²SCAN is typically 20 to 30% too narrow, by our tests."], "caution": "Some of these results are doubtful; see the notes after them.", "values": {"stable_charges": null, "transition_levels": null}, "structure": {"cell": {"a": 5.957, "b": 10.437, "c": 8.1}, "sites": [["Mg", "4c", 0.25, 0.25, 0.25], ["Mg", "4e", 0, 0.25, 0.6347], ["B", "8h", 0, 0.0825, 0.1761], ["B", "8h", 0, 0.1411, 0.3843], ["B", "8h", 0, 0.1662, 0.9755], ["B", "16j", 0.1557, 0.0637, 0.8368], ["B", "16j", 0.2468, 0.078, 0.0447]], "relaxed_in": "r²SCAN", "starting_structure": "a measured one from the Crystallography Open Database"}, "ground_state": {"method": "r²SCAN", "program": "our DFT code", "energy_above_hull_meV_per_atom": 0, "magnetic_order": "none"}, "notes_on_the_results": {"notes": ["Charges from +3 to −3 were calculated, in a supercell of 128 atoms whose images lie 10.1 Å apart. There, at one mean-value k-point, away from Γ, VASP relaxed 17 defect structures with PBEsol, and then, with r²SCAN, the best at each charge that the defect held. A relaxation stops, often at its first step in the second functional, once it is predicted to gain under 4 meV more in the first or 8 meV in the second, and that gain is counted. One that runs out of steps may have up to 50 meV left. The size correction (after Kumagai and Oba) uses a static permittivity of 12 to 63 by axis. Of three sites it is on the one that is lowest at a charge of +1, by 0.65 and 1.13 eV in PBEsol. Its other charges were started only there, and on another site its levels may differ. Of the five sites that B has, only three were calculated.", "VASP then ran DD-RSH-CAM on five of the defect's structures and on the perfect cell, with the atoms held. Those are the states that were stable in r²SCAN or might become so, and the hybrid hasn't tested any other charge. The valence-band top is the perfect cell's highest level, moved by r²SCAN's step from its k-point to the true top, and the gap of 2.2 eV is DD-RSH-CAM's by our DFT code. DD-RSH-CAM's share of exact exchange falls from 100% at short range to 12% at long range, which is the inverse of the crystal's electronic permittivity, and is half way between at 0.3 Å.", "Its levels in DD-RSH-CAM aren't settled, since at a charge of +2 a carrier has a wide orbital, which in so small a cell gains up to 0.2 eV too much by exchange with itself.", "Counting from the valence-band top, the study from r²SCAN's energies, in HSE06's gap of 2.2 eV, has (+1/−1) unsettled at 1.09 eV; (−1/−2) at 1.43 eV. That puts (−1/−2) 0.73 eV below HSE06's conduction-band bottom. Not all of that study's levels are settled.", "These further numbers aren't settled. By DD-RSH-CAM's own states, at +2, +1, −1, −2 and −3, (+2/+1) lies 0.10 eV above the valence-band top, (+1/−1) lies 0.99 eV above the valence-band top and (−1/−2) lies 0.83 eV below the conduction-band bottom. The energy of a hole in a wide orbital depends on the cell. At its one k-point, the perfect crystal's highest filled level lies 0.23 eV below the valence-band top, and the hole gains up to 0.21 eV by exchange with itself."]}, "run_times": {"this_property": ["Our DFT code, r²SCAN DFPT permittivity and Born charges with their ground state (32 atoms, 72 k-points, further k-points of its own for the field's response): 28 s on 16 vCPUs (AMD EPYC).", "Our DFT code, RPA@r²SCAN dielectric matrix at one q-point with its ground state (32 atoms, 3 k-points, 1,050 empty bands, 150 eV screening cutoff): 14 s on 16 vCPUs (AMD EPYC).", "Our DFT code, DD-RSH-CAM single point (32 atoms, 45 k-points): 33 s on 16 vCPUs (AMD EPYC).", "Our DFT code, DD-RSH-CAM's screened stand-in single point with band energies (32 atoms, 45 k-points, bands at 7 k-points): 2.8 min on 16 vCPUs (AMD EPYC).", "Our DFT code, r²SCAN single point (32 atoms, 45 k-points): 5 s on 4 vCPUs (AMD EPYC).", "Our DFT code, HSE06 single point with band energies (32 atoms, 45 k-points, bands at 7 k-points): 78 s on 16 vCPUs (AMD EPYC).", "Our DFT code, r²SCAN single point with band energies (32 atoms, 75 k-points, bands at 4 k-points): 11 s on 4 vCPUs (Intel Xeon).", "Our DFT code, r²SCAN DFPT Γ-point phonons, permittivity and Born charges with their ground state (32 atoms, 72 k-points, further k-points of its own for the field's response): 1.8 min on 16 vCPUs (AMD EPYC).", "Our DFT code, r²SCAN DFPT Γ-point phonons with their ground state (32 atoms, 256 k-points): 62 s on 16 vCPUs (AMD EPYC).", "pydefect, finite-size charge corrections, 38 runs: 2 to 6 s each on 4 vCPUs (AMD EPYC), summing to 2.1 min.", "Its runs, timed or not, include those on the perfect crystal, and the semilocal search for the defect's structures."]}}